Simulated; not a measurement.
{"formula": "Na2CaZrO4", "space_group": "P2/m", "property": "Bader charges", "method": {"name": "r²SCAN, with Bader's analysis of the density", "program": "our DFT code", "known_error": "In our tests on over 100 crystals, our DFT code's and VASP's mean charges of an element differed by 0.01 e in the median, and by about 0.3 e at most, in perchlorates, where our DFT code's match a calculation with all the electrons."}, "notes": ["A Bader charge is not an oxidation state: in a salt it's usually smaller, and in an alloy it also counts how the atoms share the space.", "Our own script averages the atoms' charges, and gives any maximum of the density on a bond between two like atoms of a non-metal or metalloid to those atoms.", "The remaining notes are on the crystal's structure and ground state.", "The gap in r²SCAN is typically 20 to 30% too narrow, by our tests."], "values": {"mean_charges_e": {"Na": 0.87, "Ca": 1.52, "Zr": 2.58, "O": -1.46}, "mean_basin_volumes_Å3": {"Na": 8.3, "Ca": 11.2, "Zr": 10.4, "O": 16.2}}, "structure": {"cell": {"a": 5.784, "b": 3.283, "c": 5.773, "beta": 109.55}, "sites": [["Na", "1a", 0, 0, 0], ["Na", "1e", 0.5, 0.5, 0], ["Ca", "1f", 0, 0.5, 0.5], ["Zr", "1g", 0.5, 0, 0.5], ["O", "2m", 0.2693, 0, 0.7095], ["O", "2n", 0.2843, 0.5, 0.2898]], "relaxed_in": "r²SCAN", "starting_structure": "a calculated one from the Alexandria database"}, "ground_state": {"method": "r²SCAN", "program": "our DFT code", "energy_above_hull_meV_per_atom": 33, "magnetic_order": "none"}, "run_times": {"this_property": ["Our DFT code, r²SCAN single point with Bader charges (8 atoms, 384 k-points): 29 s on 4 vCPUs (Intel Xeon)."]}}